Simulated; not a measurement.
{"formula": "C26H34I2N6Ni", "space_group": "P-1", "property": "spin–orbit splittings at the band edges", "method": {"name": "r²SCAN with spin–orbit coupling", "program": "dft", "known_error": "In our tests on 11 semiconductors with no atom heavier than tellurium, r²SCAN's split-off energies were typically 5% under the measured ones (in Carrier and Wei, arXiv:cond-mat/0403409), while its gaps are usually too narrow, and its spin splittings have had only one test against measurement (Sakano et al., arXiv:1205.3005)."}, "notes": ["The bands, and so the gap, were made self-consistent with spin–orbit coupling, with no atom moved.", "The crystal has an inversion, which with time reversal keeps every level twofold, so no band's spins are split.", "Coordinates of k are in the reciprocal axes of the conventional cell.", "The remaining notes are on the crystal's structure and ground state.", "In a crystal of molecules, the gap in r²SCAN+rVV10 was typically 35 to 45% narrower than by G₀W₀ in our tests."], "structure": {"cell": {"a": 8.664, "b": 9.575, "c": 9.348, "alpha": 77.95, "beta": 89.49, "gamma": 64.9}, "sites": [["N", "2i", 0.2609, 0.7069, 0.1659], ["N", "2i", 0.3036, 0.5241, 0.0613], ["N", "2i", 0.3541, 0.5526, 0.1797], ["H", "2i", 0.0667, 0.09, 0.4999], ["H", "2i", 0.0614, 0.5429, 0.3239], ["H", "2i", 0.0877, 0.4357, 0.9049], ["H", "2i", 0.0879, 0.8884, 0.7333], ["H", "2i", 0.1418, 0.3044, 0.5285], ["H", "2i", 0.1748, 0.8945, 0.2641], ["H", "2i", 0.2672, 0.7057, 0.3871], ["H", "2i", 0.3065, 0.2995, 0.0926], ["H", "2i", 0.3514, 0.7671, 0.5824], ["H", "2i", 0.3585, 0.9902, 0.3857], ["H", "2i", 0.3858, 0.3626, 0.9276], ["H", "2i", 0.4187, 0.1104, 0.605], ["H", "2i", 0.4258, 0.3389, 0.4173], ["H", "2i", 0.4612, 0.8535, 0.1808], ["H", "2i", 0.4432, 0.3313, 0.6913], ["H", "2i", 0.4883, 0.8392, 0.6436], ["H", "2i", 0.5099, 0.3029, 0.0994], ["Ni", "1a", 0, 0, 0], ["C", "2i", 0.0321, 0.1935, 0.4103], ["C", "2i", 0.0297, 0.4475, 0.3127], ["C", "2i", 0.0561, 0.5402, 0.8175], ["C", "2i", 0.0529, 0.7954, 0.7197], ["C", "2i", 0.0745, 0.3145, 0.4269], ["C", "2i", 0.098, 0.6619, 0.8356], ["C", "2i", 0.1516, 0.7823, 0.0418], ["C", "2i", 0.1812, 0.6577, 0.9724], ["C", "2i", 0.2816, 0.7768, 0.2847], ["C", "2i", 0.3814, 0.3616, 0.0439], ["C", "2i", 0.4513, 0.7881, 0.2886], ["C", "2i", 0.465, 0.8716, 0.4067], ["C", "2i", 0.4696, 0.7801, 0.5619], ["I", "2i", 0.2263, 0.0708, 0.8847]], "relaxed_in": "r²SCAN+rVV10", "starting_structure": "a measured one from the Crystallography Open Database"}, "values": {"r²SCAN_gap_without_the_coupling_eV": 2.05, "r²SCAN_gap_with_the_coupling_eV": 1.99, "valence_top_at": "zone-boundary point k = (0.5, 0, −0.5)", "conduction_bottom_at": "near k = (0.04, −0.21, 0.08)", "valence_spin_splitting_meV": 0, "valence_spin_splitting_coefficient_α_eV_Å": 0, "conduction_spin_splitting_meV": 0, "conduction_spin_splitting_coefficient_α_eV_Å": 0}, "ground_state": {"method": "r²SCAN+rVV10", "program": "dft", "energy_above_hull_meV_per_atom": 194, "magnetic_order": "none"}, "notes_on_the_results": {"notes": ["Without the coupling, neither edge is a threefold level that lies clear of the other bands, so no split-off energy is given."]}, "run_times": {"this_property": ["r²SCAN single point, 2 runs (69 atoms): 14 s (18 k-points) and 29 s (64 k-points) on 16 vCPUs (Intel Xeon).", "r²SCAN single point with band energies, 3 runs (69 atoms, 18 k-points): from 20 s (bands at 15 k-points) to 45 s (bands at 96 k-points) on 16 vCPUs, summing to 88 s.", "r²SCAN+SOC single point with band energies (69 atoms, 18 k-points, with a search for the band edges over many further k-points): 29 s on 16 vCPUs (Intel Xeon).", "Together these used 43 vCPU-minutes."]}}